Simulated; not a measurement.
{"fragment": "SiH3", "formula": "SiH3", "covered_by": "CH2CHCH2*, 2 in the cell, or 1.7 a nm²", "face": "NiSi(111)", "about": "Part of a network of reactions for the thermal atomic layer deposition of NiSi on itself. The slab was cut from the crystal at rev-vdW-DF2's lattice (a = 5.156, b = 3.364, c = 5.600 Å), and is 8.2 Å thick, with its lowest 57% of atoms held and Ni and Si outermost. In rev-vdW-DF2 it had the lowest surface energy, by only 1 to 3%, of 39 endings of 9 low-index faces that aren't polar, each in its smallest cell, at chemical potentials midway between those of the film's equilibria with its two neighbouring solids. In rev-vdW-DF2's tests of this slab with Cl, CO and an adatom, a finer k-mesh than the energies' moved an energy of adsorption by up to 0.01 eV (0.8%), a wider cell (where the site was the same) by 0.009 eV (0.7%), and more held layers by 0.03 eV (2.3%), where the percentages are of those energies' mean size.", "method": "Plane-wave PAW DFT in our DFT code. rev-vdW-DF2 made the structures and vibrations, from starts that learned potentials proposed, and r²SCAN+rVV10, optB88-vdW and RPBE are single points on those structures. optB88-vdW is close kin to rev-vdW-DF2, so their agreement shows little. RPBE has no dispersion, so it binds large fragments too weakly, to the slab and to each other. A star marks what is adsorbed. Energies are electronic, with no zero-point energy unless they say so. PET-MAD ran with D3 dispersion. The slab is Ni42Si48, with its lowest 51 atoms held, in a cell of 1.16 nm² by 25 Å, with a dipole correction. Its k-mesh is 2×2 shifted for structures and 3×3 shifted for energies, which are extrapolated from a Gaussian smearing of 0.2 eV. Each energy had a search for lower electronic states. rev-vdW-DF2's also tested for a magnet, and the other methods have spin only where it found one. In a bond or a structure the slab's atoms are marked (s) and the layer's (l), and z is from the slab's highest atom under the layer alone. Atoms count as bonded within 1.22 times the sum of their covalent radii plus 0.1 Å, and hollows of different stacking aren't told apart. Wavenumbers are with the slab held still, so by the reduced mass the stretch of a bond to one of its atoms is too low, by up to about half where that atom is much the lighter. The layer is held still too, so the stretch of a heavy atom's bond to one of its light atoms can be several times too low. The layer's copies are spectators, and whatever the equation names is added to them. Every structure has that same count, which stay whole on the slab but are arranged anew, and its energy is taken against the layer alone, as its own search arranged it, which needn't be the lowest way. What is added can squeeze the spectators into the rest of a small cell, which can cost more than on a wide face at this coverage. Only a metal atom that is added, bare or in a complex, may bond to spectators, and not if one of its ligands is their like. Any other bond to one counts as another species, and so as another step. Whether such a layer would form, or last at a process's temperature, isn't tested here.", "the_layer_alone_in_rev-vdW-DF2": {"copies_by_their_bonds": {"C to 1 Si (×3)": 2}}, "known_errors": ["Against 9 binding energies of H, O and small molecules on Ru, Rh and Ir, derived from measurements, the mean absolute error was 0.33 eV (29% of the mean size) in rev-vdW-DF2, 0.49 (43%) in r²SCAN+rVV10, 0.33 (29%) in optB88-vdW and 0.29 (25%) in RPBE. In rev-vdW-DF2, all of them were too strong. RPBE's error is mostly that of NH₃ and two alkanes, which it binds too weakly or not at all. In rev-vdW-DF2, 7 differences between them of over 0.2 eV (0.61 on average) were 25% off, and 100% had the right sign. So rev-vdW-DF2 missed our pass mark (0.2 eV and 25%, with differences under 50% off and 85% right in sign). Trends between faces are barely tested. No measured case had a halogen, a precursor or a large ligand, or was on Mo or a compound.", "That check is of clean faces. Among spectators only two values were checked, water's binding among O on Ru and CO's barrier to burning among O on Rh (with 0.44 of a layer, against the measured 0.5), and the mean absolute error was 0.18 eV (20% of the mean size) in rev-vdW-DF2, 0.33 (37%) in r²SCAN+rVV10, 0.18 (21%) in optB88-vdW and 0.27 (30%) in RPBE. These are too few for a pass.", "A lower arrangement may exist. A fragment that is no step's reactant has seldom had such a start.", "Of 161 random states and tops on covered faces, a search twice as long from another seed found one lower by over 0.1 eV for 29 (18%), by 1.12 eV at most, and only a higher one for 25. It found one for 1 of the 2 that had none.", "In 14 random cases with no spin in the narrower cells, VASP's r²SCAN+rVV10 gave the saddles' heights over their two ends within 0.008 eV of this program's on average (1.0% of their mean size), and 0.04 eV at worst."], "search": "The learned potential PET-MAD relaxed 62 starts, and then 32 changes to the lowest. Some were set aside, as a spectator broke up (3 starts). Another learned potential relaxed the lowest again. DFT relaxed 4 of the proposed structures.", "reaction": "SiH4(g) → SiH3* + 0.5 H2(g)", "its_energy_eV": {"covered": {"rev-vdW-DF2": -0.87, "r²SCAN+rVV10": -0.96, "optB88-vdW": -0.89, "RPBE": -0.48, "range": "0.48 eV, 60% of their mean size (0.09 eV without RPBE)", "signs": "agree"}, "clean": {"rev-vdW-DF2": -0.88, "r²SCAN+rVV10": -0.97, "optB88-vdW": -0.89, "RPBE": -0.53}}, "rise_from_the_clean_face_eV": {"rev-vdW-DF2": 0.01, "r²SCAN+rVV10": 0.02, "optB88-vdW": -0.01, "RPBE": 0.05, "range": "0.06 eV, of values near zero (0.03 eV without RPBE)", "signs": "too near zero to tell"}, "in_rev-vdW-DF2": {"bonded": "Si to 1 Si", "bonded_on_the_clean_face": "Si to 1 Si", "bonds_to_the_slab_Å": {"Si1–Si(s)": [2.36]}, "own_bonds_Å": {"Si1–H2": 1.5, "Si1–H3": 1.5, "Si1–H4": 1.5}, "bader_charge_e": -0.03, "bader_charges_e": {"Si1": 1.93, "H2": -0.65, "H3": -0.65, "H4": -0.65}, "work_function_eV": {"the_layer_alone": 4.2, "with_it": 4.3}, "wavenumbers_cm-1": "60 81 111 281 471 475 833 900 904 2115 2125 2128", "to_the_nearest_spectators_Å": ["H4–H(l) 2.52", "H2–H(l) 3.32"], "structure_Å": "Si1 0.00 0.00 2.33; H2 1.29 -0.29 3.03; H3 -0.96 -1.10 2.65; H4 -0.55 1.27 2.89; Si(s) 0.42 0.17 0.01; H(l) -1.03 3.50 1.82; H(l) 4.31 0.32 1.77"}, "run_times": ["a search for a fragment's layers with the learned potential PET-MAD (154 atoms): 4,420 s on 16 vCPUs (AMD EPYC).", "anneals by molecular dynamics, and relaxations with a learned potential, and not DFT (106 atoms): 54 s on one shared H100.", "relaxations with a learned potential, and not DFT, 2 runs (106 to 110 atoms): 1 s each on one shared H100.", "rev-vdW-DF2 relaxation of a slab in our DFT code, 6 runs (106 to 110 atoms): 80 to 375 s each on 16 vCPUs (AMD EPYC, Intel Xeon).", "rev-vdW-DF2 single point on a slab in our DFT code, with a search for lower electronic states, 5 runs (106 to 110 atoms): 37 to 830 s each on 16 vCPUs (AMD EPYC, Intel Xeon).", "a search for a fragment's poses with the learned potential PET-MAD (94 atoms): 210 s on 16 vCPUs (AMD EPYC).", "a search for a fragment's poses among spectators with the learned potential PET-MAD (110 atoms): 444 s on 16 vCPUs (Intel Xeon).", "r²SCAN+rVV10 single point on a slab in our DFT code, with a search for lower electronic states, 2 runs (106 to 110 atoms): 218 to 359 s each on 16 vCPUs (Intel Xeon).", "optB88-vdW single point on a slab in our DFT code, with a search for lower electronic states, 2 runs (106 to 110 atoms): 78 to 101 s each on 16 vCPUs (AMD EPYC, Intel Xeon).", "RPBE single point on a slab in our DFT code, with a search for lower electronic states, 2 runs (106 to 110 atoms): 63 to 100 s each on 16 vCPUs (AMD EPYC, Intel Xeon).", "rev-vdW-DF2 force constants of an adsorbate by finite differences in our DFT code (110 atoms): 538 s on 16 vCPUs (Intel Xeon)."]}